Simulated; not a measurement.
{"formula": "TiZn16", "space_group": "Cmcm", "property": "plasma frequency and Fermi velocity", "method": {"name": "r²SCAN", "program": "The DFT code and BoltzTraP2 26.3.1", "known_error": "In our tests on 28 metals, its plasma frequencies missed the measured ones by 13% in the median and were mostly too high, most of all in the magnets Fe and FeSn, at 1.7 and 2.6 times the measured."}, "notes": ["BoltzTraP2 interpolated the bands from 3453 irreducible k-points. The sums over the Fermi surface are at 300 K, without spin–orbit coupling. The plasma frequency is Drude's, unscreened. All electrons are taken to have one mean free path λ, which isn't calculated. Correlations that make electrons heavier are left out."], "caution": "The crystal's structure or ground state is in some doubt; see the notes after the results.", "values": {"plasma_frequency_eV": 3.67, "rms_fermi_velocity_1e5_m_per_s": 5.53, "resistivity_times_mean_free_path_1e-16_ohm_m2": 21.5, "lowest_plasma_frequency_eV": 3.17, "highest_plasma_frequency_eV": 4.05, "resistivity_times_mean_free_path_along_best_axis_1e-16_ohm_m2": 17.6, "resistivity_times_mean_free_path_along_worst_axis_1e-16_ohm_m2": 29.4}, "structure": {"cell": {"a": 7.54, "b": 11.251, "c": 11.583}, "sites": [["Ti", "4c", 0, 0.0466, 0.25], ["Zn", "4a", 0, 0, 0], ["Zn", "4c", 0, 0.2875, 0.25], ["Zn", "8f", 0, 0.1762, 0.64], ["Zn", "8f", 0, 0.381, 0.5328], ["Zn", "8g", 0.1662, 0.6445, 0.25], ["Zn", "16h", 0.1682, 0.186, 0.0695], ["Zn", "16h", 0.2025, 0.4471, 0.1356]], "relaxed_in": "r²SCAN", "starting_structure": "a measured one from the Crystallography Open Database"}, "ground_state": {"method": "r²SCAN", "program": "dft", "energy_above_hull_meV_per_atom": 0, "magnetic_order": "none"}, "notes_on_the_results": {"notes": ["The plasma frequency is 4.05 eV along a, 3.75 along c and 3.17 along b, with a root mean square of 3.67. On their own k-mesh, these sums have 0.24 states per eV and atom at the Fermi level.", "The resistivity times λ is 17.6 × 10⁻¹⁶ Ω m² along a, 20.4 along c and 29.4 along b, with a harmonic mean of 21.5.", "The remaining notes are on the crystal's structure and ground state.", "Its volume ends 5% smaller than in the measured structure from which it began, which is beyond the usual error."]}, "run_times": {"this_property": ["r²SCAN single point with band energies, 13 runs (34 atoms, 108 k-points): from 41 s (bands at 32 k-points) to 5.9 min (bands at 1,278 k-points) on 16 vCPUs (AMD EPYC), summing to 37 min.", "BoltzTraP2, band interpolation and Boltzmann transport, 5 runs (34 atoms): from 3 s (8 bands, 32 irreducible k-points) to 9 s (9 bands, 1,278 irreducible k-points) on 4 vCPUs (AMD EPYC), summing to 26 s.", "BoltzTraP2, band interpolation and Boltzmann transport (34 atoms, 9 bands, 3,453 irreducible k-points): 42 s on 32 vCPUs (Intel Xeon).", "Together these used 10 vCPU-hours."]}}